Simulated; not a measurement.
{"material": "amorphous B₀.₉Ba₀.₁O₁.₂₄N₀.₁₄ on Ga₂AsSb", "family": "amorphous insulators on silicon, germanium and other cubic channels", "design": {"channel": "Ga2AsSb", "host": "B", "guest": "Ba", "share": 0.1, "nitrogen": 0.1}, "what": "one periodic stack of amorphous B₀.₉Ba₀.₁O₁.₂₄N₀.₁₄ and Ga₂AsSb(001), with two interfaces", "formula": "Ba8Ga48As20B68N12O104Sb20", "method": "A stack is periodic, with two abrupt interfaces on Ga₂AsSb(001), and has no native oxide, interlayer, hydrogen or fixed charge. Both of the channel's faces end in Ga. The insulator has just enough extra anions to take the electrons of the faces' cut bonds. The channel is an unstrained, ordered cell of eight atoms, and not a random alloy. The insulator was melted and quenched between the faces by the learned potential PET-MAD, with every mass set to 25 u, under restraints that keep the channel whole, its back bonds free of anions, the anions apart and the film unpolarised. Then r²SCAN relaxed it for up to about eight steps at one k-point, with the channel's inner planes held, and lined up the two sides by the potentials at their atoms. The insulator's edges are medians over 6 cells of the glass alone, which PET-MAD quenched and r²SCAN relaxed. They are from PBE0 with 1/ε∞ of exact exchange, in one snapshot of PET-MAD's zero-point and 300 K vibrations. The channel's edges are HSE06's at r²SCAN's lattice, with the valence edge raised as spin–orbit coupling raises r²SCAN's. The code is our DFT code, but for the channel's lattice and spin–orbit shift and the glass's ε∞, which are VASP's.", "check_against_measurements": {"summary": "This method failed its check, against internal photoemission from one group on 12 channels and photoemission from seven groups on silicon. Between channels, a change in the insulator's conduction edge over the channel's valence edge was 0.68 eV off (root mean square), where 0.5 was allowed and predicting no change gives 0.70. A change of insulator was 0.69 eV off for electrons, against 0.64, and 0.87 for holes, against 0.92. Without silica, both were about twice as far off as predicting no change. Against internal photoemission, the conduction edges of insulators other than silica lay 0.5 eV too low on silicon, on average, and 0.5 eV too high on germanium. Barriers for holes were 0.7 eV too high on average, and Al₂O₃'s and HfO₂'s on silicon 0.9 to 2.3 eV too high. Nine of the alloy channels weren't compared, SiGe among them. The channel's gap, which the barrier for electrons subtracts, is unchecked, as are the density, the permittivity and the bonds.", "properties": {}}, "caveats": ["The potential feels no long-range field, and it sets where the ions near the interface end up, and so the interface's dipole. Melting eight pairs again in r²SCAN moved their mean barriers by up to 0.7 eV, and the standard errors leave that out.", "A stack has a gap if r²SCAN gives it over 0.3 eV at its one k-point. The others are averaged in, and the mean is unsound if they are the majority.", "By our own rule, a cell is partly crystallised if its cations' strongest Bragg peak is over half a perfect crystal's. Glassy ones have 0.15 to 0.4 of it, and some lie between.", "The hybrid's gaps of these glasses can miss those of real films by about 2 eV either way. Silica's is 9.9 eV against a measured 8.9 (Afanas'ev and Stesmans, 2000)."], "this_stack": {"electron_barrier_ev": 3.653, "hole_barrier_ev": 4.062, "r2scan_gap_at_one_k_point_ev": 1.354}, "mean_of_all_stacks": {"electron_barrier_ev": 3.363, "hole_barrier_ev": 4.351, "percent_with_a_gap": 100.0}, "partly_crystallised": false, "strongest_bragg_peak_of_the_cations": 0.085, "mean_atom_of_the_channel_faces": {"bonds_to_insulator_anions": 1.875, "bonds_to_insulator_cations": 0.062, "bonds_along_the_face": 0.0, "share_with_under_four_bonds": 0.125}, "largest_force_left_ev_angstrom": 0.102, "quench_ps": 14.1, "structure_from_learned_potential": {"lattice_angstrom": [[11.814, 0.0, 0.0], [0.0, 11.814, 0.0], [0.0, 0.0, 37.251]], "sites_fractional": [["Ga", 0.0323, 0.9733, 0.3996], ["Ga", 0.2684, 0.3008, 0.3938], ["Ga", 0.0477, 0.5158, 0.3929], ["Ga", 0.231, 0.7355, 0.3935], ["Ga", 0.519, 0.0189, 0.3996], ["Ga", 0.7171, 0.2114, 0.3882], ["Ga", 0.4864, 0.4725, 0.3929], ["Ga", 0.7374, 0.7644, 0.3944], ["As", 0.134, 0.3841, 0.3512], ["Sb", 0.3663, 0.1266, 0.3605], ["As", 0.1269, 0.8647, 0.3533], ["Sb", 0.3795, 0.6254, 0.3557], ["As", 0.6208, 0.3646, 0.3545], ["Sb", 0.8911, 0.1099, 0.3604], ["As", 0.6184, 0.8841, 0.3557], ["Sb", 0.8703, 0.6163, 0.3611], ["Ga", 0.0082, 0.247, 0.3178], ["Ga", 0.2409, 0.001, 0.3177], ["Ga", 0.0002, 0.7421, 0.3178], ["Ga", 0.2478, 0.509, 0.3143], ["Ga", 0.5012, 0.2412, 0.3171], ["Ga", 0.7456, 0.0003, 0.3178], ["Ga", 0.5107, 0.7532, 0.3171], ["Ga", 0.7386, 0.4975, 0.318], ["As", 0.125, 0.125, 0.2775], ["Sb", 0.375, 0.375, 0.2775], ["As", 0.125, 0.625, 0.2775], ["Sb", 0.375, 0.875, 0.2775], ["As", 0.625, 0.125, 0.2775], ["Sb", 0.875, 0.375, 0.2775], ["As", 0.625, 0.625, 0.2775], ["Sb", 0.875, 0.875, 0.2775], ["Ga", 0.0087, 0.0, 0.2378], ["Ga", 0.2413, 0.25, 0.2378], ["Ga", 0.0087, 0.5, 0.2378], ["Ga", 0.2413, 0.75, 0.2378], ["Ga", 0.5087, 0.0, 0.2378], ["Ga", 0.7413, 0.25, 0.2378], ["Ga", 0.5087, 0.5, 0.2378], ["Ga", 0.7413, 0.75, 0.2378], ["As", 0.125, 0.375, 0.1982], ["Sb", 0.375, 0.125, 0.1982], ["As", 0.125, 0.875, 0.1982], ["Sb", 0.375, 0.625, 0.1982], ["As", 0.625, 0.375, 0.1982], ["Sb", 0.875, 0.125, 0.1982], ["As", 0.625, 0.875, 0.1982], ["Sb", 0.875, 0.625, 0.1982], ["Ga", 0.0087, 0.25, 0.1586], ["Ga", 0.2413, 0.0, 0.1586], ["Ga", 0.0087, 0.75, 0.1586], ["Ga", 0.2413, 0.5, 0.1586], ["Ga", 0.5087, 0.25, 0.1586], ["Ga", 0.7413, 0.0, 0.1586], ["Ga", 0.5087, 0.75, 0.1586], ["Ga", 0.7413, 0.5, 0.1586], ["As", 0.125, 0.125, 0.1189], ["Sb", 0.375, 0.375, 0.1189], ["As", 0.125, 0.625, 0.1189], ["Sb", 0.375, 0.875, 0.1189], ["As", 0.625, 0.125, 0.1189], ["Sb", 0.875, 0.375, 0.1189], ["As", 0.625, 0.625, 0.1189], ["Sb", 0.875, 0.875, 0.1189], ["Ga", 0.0052, 0.0042, 0.0798], ["Ga", 0.2421, 0.251, 0.0782], ["Ga", 0.0132, 0.4962, 0.0759], ["Ga", 0.2318, 0.7548, 0.0785], ["Ga", 0.5106, 0.0046, 0.0805], ["Ga", 0.7376, 0.2548, 0.079], ["Ga", 0.5009, 0.5116, 0.078], ["Ga", 0.7454, 0.744, 0.0793], ["As", 0.1426, 0.3805, 0.0355], ["Sb", 0.3776, 0.1216, 0.0395], ["As", 0.1106, 0.8752, 0.0401], ["Sb", 0.3622, 0.6352, 0.0358], ["As", 0.622, 0.386, 0.0391], ["Sb", 0.8813, 0.1399, 0.0405], ["As", 0.6344, 0.8855, 0.0431], ["Sb", 0.8778, 0.6277, 0.0358], ["Ga", 0.0508, 0.2272, 0.001], ["Ga", 0.2215, 0.0061, 0.0038], ["Ga", 0.9755, 0.7822, 0.9932], ["Ga", 0.2959, 0.4785, 0.9882], ["Ga", 0.4665, 0.2951, 0.0072], ["Ga", 0.7927, 0.971, 0.0076], ["Ga", 0.5064, 0.7741, 0.0062], ["Ga", 0.7157, 0.5301, 0.9986], ["B", 0.3226, 0.0808, 0.6434], ["N", 0.811, 0.4124, 0.5679], ["O", 0.1412, 0.0613, 0.4209], ["O", 0.4336, 0.6322, 0.5384], ["O", 0.0502, 0.3938, 0.9012], ["N", 0.966, 0.2772, 0.6346], ["O", 0.9629, 0.2652, 0.9626], ["O", 0.3445, 0.7795, 0.6438], ["Ba", 0.1799, 0.024, 0.9009], ["O", 0.7058, 0.2735, 0.9102], ["O", 0.3707, 0.9118, 0.4793], ["O", 0.4874, 0.4278, 0.6338], ["O", 0.3027, 0.9205, 0.9705], ["O", 0.1959, 0.9308, 0.5117], ["O", 0.1954, 0.5169, 0.8321], ["O", 0.187, 0.2479, 0.8969], ["O", 0.2515, 0.5374, 0.9439], ["O", 0.7173, 0.8306, 0.631], ["B", 0.6607, 0.1813, 0.4504], ["B", 0.4074, 0.6956, 0.8729], ["O", 0.6371, 0.748, 0.9299], ["B", 0.2404, 0.2479, 0.7572], ["O", 0.124, 0.5464, 0.6396], ["B", 0.4742, 0.0317, 0.6832], ["B", 0.3545, 0.8878, 0.6562], ["O", 0.359, 0.508, 0.7278], ["N", 0.8774, 0.8934, 0.9748], ["O", 0.8153, 0.8785, 0.4169], ["N", 0.1772, 0.5735, 0.702], ["O", 0.9601, 0.25, 0.4562], ["O", 0.3133, 0.3339, 0.6454], ["O", 0.2841, 0.9699, 0.6431], ["O", 0.9173, 0.5006, 0.8245], ["B", 0.9854, 0.3348, 0.6641], ["N", 0.7484, 0.2664, 0.7971], ["O", 0.0658, 0.06, 0.5319], ["B", 0.7451, 0.1943, 0.7675], ["B", 0.0407, 0.3177, 0.4405], ["O", 0.5233, 0.542, 0.7961], ["Ba", 0.6274, 0.7949, 0.7024], ["B", 0.7037, 0.2503, 0.5097], ["B", 0.0897, 0.5832, 0.6724], ["B", 0.3036, 0.2656, 0.6161], ["O", 0.9816, 0.8444, 0.7441], ["B", 0.0391, 0.9881, 0.5575], ["O", 0.2723, 0.1542, 0.6206], ["O", 0.8763, 0.1068, 0.6032], ["B", 0.8804, 0.6423, 0.6928], ["O", 0.1168, 0.5474, 0.5234], ["O", 0.6487, 0.1554, 0.7505], ["B", 0.8568, 0.4325, 0.8405], ["O", 0.4152, 0.1107, 0.6637], ["B", 0.4497, 0.5946, 0.5726], ["B", 0.4758, 0.4923, 0.7252], ["B", 0.1599, 0.4714, 0.5449], ["O", 0.1497, 0.3036, 0.757], ["O", 0.591, 0.5767, 0.4126], ["O", 0.0037, 0.3909, 0.6917], ["B", 0.4579, 0.5349, 0.4795], ["B", 0.6527, 0.6612, 0.9542], ["O", 0.5413, 0.5851, 0.7351], ["B", 0.9481, 0.1792, 0.9386], ["B", 0.2455, 0.4245, 0.8277], ["O", 0.4726, 0.6474, 0.8471], ["O", 0.0157, 0.9316, 0.927], ["O", 0.4395, 0.9169, 0.6796], ["O", 0.891, 0.081, 0.9473], ["O", 0.7614, 0.0776, 0.7008], ["N", 0.3792, 0.3851, 0.4188], ["B", 0.283, 0.1985, 0.4935], ["O", 0.9738, 0.5675, 0.9221], ["B", 0.0021, 0.9617, 0.7464], ["N", 0.1905, 0.1248, 0.4824], ["Ba", 0.9526, 0.3794, 0.7601], ["N", 0.3957, 0.3706, 0.9728], ["O", 0.8166, 0.2658, 0.5003], ["O", 0.9929, 0.6398, 0.6785], ["B", 0.5112, 0.0244, 0.9018], ["O", 0.634, 0.2405, 0.6928], ["O", 0.8553, 0.5575, 0.7225], ["O", 0.9447, 0.0202, 0.7177], ["O", 0.9664, 0.5278, 0.5997], ["Ba", 0.4913, 0.2504, 0.7999], ["B", 0.8915, 0.8525, 0.4426], ["O", 0.8705, 0.7745, 0.8152], ["O", 0.4695, 0.0015, 0.8652], ["B", 0.0806, 0.2789, 0.9013], ["O", 0.1555, 0.4771, 0.5826], ["Ba", 0.3704, 0.3636, 0.9025], ["O", 0.271, 0.8071, 0.4358], ["O", 0.2201, 0.3768, 0.5319], ["O", 0.125, 0.6354, 0.4117], ["B", 0.292, 0.8715, 0.5021], ["O", 0.4454, 0.9009, 0.4206], ["B", 0.9606, 0.4557, 0.9133], ["B", 0.1544, 0.038, 0.5073], ["O", 0.0149, 0.9184, 0.5807], ["B", 0.7842, 0.3463, 0.8959], ["B", 0.9166, 0.193, 0.6177], ["O", 0.3133, 0.2032, 0.529], ["O", 0.5666, 0.0455, 0.7029], ["O", 0.7167, 0.4204, 0.7006], ["O", 0.596, 0.9362, 0.9109], ["B", 0.083, 0.5178, 0.6068], ["B", 0.615, 0.6126, 0.4457], ["B", 0.3811, 0.4272, 0.6475], ["B", 0.1545, 0.141, 0.4452], ["B", 0.2929, 0.5302, 0.6983], ["O", 0.8528, 0.7601, 0.7025], ["O", 0.4063, 0.8126, 0.876], ["O", 0.1384, 0.1143, 0.9819], ["O", 0.6631, 0.2892, 0.5408], ["B", 0.7069, 0.3554, 0.5684], ["O", 0.0882, 0.6041, 0.7651], ["O", 0.3466, 0.6304, 0.8967], ["O", 0.3708, 0.6159, 0.4803], ["B", 0.3664, 0.6733, 0.5122], ["O", 0.7156, 0.5671, 0.9497], ["B", 0.363, 0.8736, 0.4435], ["B", 0.385, 0.355, 0.4558], ["N", 0.6171, 0.1281, 0.4195], ["O", 0.8498, 0.1651, 0.7511], ["B", 0.7772, 0.5172, 0.6977], ["N", 0.0675, 0.0105, 0.7726], ["B", 0.4991, 0.5392, 0.834], ["O", 0.3935, 0.6475, 0.5999], ["B", 0.6247, 0.3496, 0.702], ["B", 0.5477, 0.4306, 0.6028], ["B", 0.5787, 0.8476, 0.9321], ["Ba", 0.9004, 0.9289, 0.6453], ["O", 0.6363, 0.361, 0.5983], ["O", 0.8641, 0.7817, 0.4716], ["O", 0.6771, 0.8349, 0.8118], ["O", 0.6378, 0.7405, 0.5778], ["B", 0.6508, 0.1341, 0.7113], ["O", 0.3012, 0.3334, 0.8263], ["O", 0.0231, 0.4261, 0.433], ["B", 0.4553, 0.894, 0.8534], ["O", 0.6334, 0.1921, 0.4858], ["O", 0.6593, 0.1966, 0.8527], ["B", 0.9328, 0.9677, 0.9476], ["Ba", 0.0543, 0.6948, 0.8327], ["O", 0.3226, 0.3092, 0.5831], ["O", 0.4364, 0.4229, 0.4811], ["O", 0.6067, 0.666, 0.9887], ["B", 0.1069, 0.9728, 0.8034], ["B", 0.6801, 0.737, 0.5459], ["B", 0.2841, 0.2973, 0.5487], ["O", 0.144, 0.9359, 0.8331], ["B", 0.7833, 0.8069, 0.797], ["O", 0.334, 0.1969, 0.7565], ["O", 0.1477, 0.6617, 0.9068], ["B", 0.3986, 0.936, 0.9523], ["O", 0.5477, 0.7374, 0.7742], ["B", 0.8496, 0.2583, 0.4658], ["B", 0.2492, 0.614, 0.917], ["O", 0.5196, 0.3928, 0.714], ["O", 0.9992, 0.8903, 0.441], ["Ba", 0.093, 0.6897, 0.4787], ["O", 0.4889, 0.8545, 0.9587], ["O", 0.344, 0.5203, 0.6657], ["O", 0.1428, 0.258, 0.4326], ["N", 0.7912, 0.3532, 0.8568], ["B", 0.8883, 0.4683, 0.584], ["B", 0.5355, 0.623, 0.7709], ["O", 0.4139, 0.0163, 0.9271], ["O", 0.5219, 0.5064, 0.5757], ["O", 0.8527, 0.412, 0.9159], ["O", 0.5668, 0.5736, 0.4763], ["O", 0.503, 0.4427, 0.851], ["O", 0.7853, 0.5939, 0.6701], ["O", 0.3386, 0.2534, 0.4666], ["O", 0.7634, 0.2466, 0.4402], ["B", 0.8517, 0.0892, 0.723], ["B", 0.6417, 0.1989, 0.8895], ["B", 0.1329, 0.5922, 0.7357], ["B", 0.6377, 0.7743, 0.6149], ["B", 0.7574, 0.7382, 0.4791], ["B", 0.8766, 0.8046, 0.7363], ["O", 0.4801, 0.8658, 0.8184], ["O", 0.6993, 0.6983, 0.4478], ["O", 0.9959, 0.1934, 0.9047], ["O", 0.7836, 0.8162, 0.7582], ["O", 0.5391, 0.7426, 0.6334], ["B", 0.7341, 0.2683, 0.8335], ["O", 0.5579, 0.1389, 0.905], ["B", 0.4266, 0.7205, 0.6257], ["O", 0.2952, 0.7646, 0.5166], ["B", 0.0589, 0.6417, 0.932], ["B", 0.5694, 0.8117, 0.8032], ["N", 0.7153, 0.7335, 0.5136], ["O", 0.0603, 0.6981, 0.9628]]}, "structure_after_r2scan": {"lattice_angstrom": [[11.814, 0.0, 0.0], [0.0, 11.814, 0.0], [0.0, 0.0, 37.251]], "sites_fractional": [["Ga", 0.0312, 0.9706, 0.4008], ["Ga", 0.2669, 0.3003, 0.393], ["Ga", 0.0452, 0.5136, 0.3917], ["Ga", 0.2324, 0.7341, 0.3923], ["Ga", 0.5179, 0.0126, 0.3996], ["Ga", 0.7165, 0.2113, 0.3877], ["Ga", 0.4876, 0.4711, 0.3933], ["Ga", 0.7372, 0.7697, 0.394], ["As", 0.1334, 0.3829, 0.3505], ["Sb", 0.3649, 0.1244, 0.3617], ["As", 0.1273, 0.866, 0.3536], ["Sb", 0.3836, 0.6253, 0.3561], ["As", 0.6203, 0.3631, 0.3546], ["Sb", 0.8922, 0.1107, 0.3616], ["As", 0.6175, 0.8837, 0.3551], ["Sb", 0.8681, 0.6181, 0.362], ["Ga", 0.0075, 0.2456, 0.3175], ["Ga", 0.2411, 0.0017, 0.3175], ["Ga", 0.0002, 0.7425, 0.3179], ["Ga", 0.2497, 0.5104, 0.3145], ["Ga", 0.4992, 0.2394, 0.3172], ["Ga", 0.7474, 0.002, 0.3178], ["Ga", 0.5108, 0.7519, 0.3162], ["Ga", 0.7386, 0.4976, 0.318], ["As", 0.125, 0.125, 0.2775], ["Sb", 0.375, 0.375, 0.2775], ["As", 0.125, 0.625, 0.2775], ["Sb", 0.375, 0.875, 0.2775], ["As", 0.625, 0.125, 0.2775], ["Sb", 0.875, 0.375, 0.2775], ["As", 0.625, 0.625, 0.2775], ["Sb", 0.875, 0.875, 0.2775], ["Ga", 0.0087, 0.0, 0.2378], ["Ga", 0.2413, 0.25, 0.2378], ["Ga", 0.0087, 0.5, 0.2378], ["Ga", 0.2413, 0.75, 0.2378], ["Ga", 0.5087, 0.0, 0.2378], ["Ga", 0.7413, 0.25, 0.2378], ["Ga", 0.5087, 0.5, 0.2378], ["Ga", 0.7413, 0.75, 0.2378], ["As", 0.125, 0.375, 0.1982], ["Sb", 0.375, 0.125, 0.1982], ["As", 0.125, 0.875, 0.1982], ["Sb", 0.375, 0.625, 0.1982], ["As", 0.625, 0.375, 0.1982], ["Sb", 0.875, 0.125, 0.1982], ["As", 0.625, 0.875, 0.1982], ["Sb", 0.875, 0.625, 0.1982], ["Ga", 0.0087, 0.25, 0.1586], ["Ga", 0.2413, 0.0, 0.1586], ["Ga", 0.0087, 0.75, 0.1586], ["Ga", 0.2413, 0.5, 0.1586], ["Ga", 0.5087, 0.25, 0.1586], ["Ga", 0.7413, 0.0, 0.1586], ["Ga", 0.5087, 0.75, 0.1586], ["Ga", 0.7413, 0.5, 0.1586], ["As", 0.125, 0.125, 0.1189], ["Sb", 0.375, 0.375, 0.1189], ["As", 0.125, 0.625, 0.1189], ["Sb", 0.375, 0.875, 0.1189], ["As", 0.625, 0.125, 0.1189], ["Sb", 0.875, 0.375, 0.1189], ["As", 0.625, 0.625, 0.1189], ["Sb", 0.875, 0.875, 0.1189], ["Ga", 0.0054, 0.003, 0.0804], ["Ga", 0.244, 0.2491, 0.0783], ["Ga", 0.0137, 0.4952, 0.0762], ["Ga", 0.2334, 0.7525, 0.079], ["Ga", 0.5119, 0.0028, 0.0811], ["Ga", 0.7393, 0.2522, 0.0798], ["Ga", 0.5015, 0.5102, 0.0784], ["Ga", 0.7467, 0.7418, 0.0795], ["As", 0.1425, 0.3776, 0.0356], ["Sb", 0.3787, 0.1165, 0.0398], ["As", 0.109, 0.8703, 0.0414], ["Sb", 0.361, 0.6301, 0.036], ["As", 0.622, 0.3801, 0.0404], ["Sb", 0.881, 0.1373, 0.0407], ["As", 0.6356, 0.8841, 0.0436], ["Sb", 0.8762, 0.6217, 0.036], ["Ga", 0.053, 0.2193, 0.0026], ["Ga", 0.2227, 0.999, 0.0057], ["Ga", 0.9761, 0.7752, 0.9952], ["Ga", 0.293, 0.4688, 0.9902], ["Ga", 0.4674, 0.2897, 0.0085], ["Ga", 0.7949, 0.9668, 0.0085], ["Ga", 0.5098, 0.766, 0.0088], ["Ga", 0.7145, 0.519, 0.0002], ["B", 0.3317, 0.0864, 0.6444], ["N", 0.7787, 0.3935, 0.5698], ["O", 0.1335, 0.0578, 0.4256], ["O", 0.4199, 0.6989, 0.5414], ["O", 0.0419, 0.3852, 0.9035], ["N", 0.9421, 0.2736, 0.6356], ["O", 0.9689, 0.2572, 0.9635], ["O", 0.3425, 0.7843, 0.6493], ["Ba", 0.1788, 0.0185, 0.9033], ["O", 0.7003, 0.2569, 0.9135], ["O", 0.347, 0.924, 0.4783], ["O", 0.4683, 0.4647, 0.6259], ["O", 0.3024, 0.9083, 0.9734], ["O", 0.1755, 0.9461, 0.5122], ["O", 0.1665, 0.4865, 0.826], ["O", 0.1832, 0.2428, 0.8982], ["O", 0.2525, 0.5286, 0.9452], ["O", 0.722, 0.8196, 0.635], ["B", 0.6656, 0.1637, 0.4497], ["B", 0.3976, 0.6756, 0.8728], ["O", 0.6298, 0.7306, 0.9306], ["B", 0.2523, 0.2553, 0.7541], ["O", 0.0954, 0.5229, 0.6406], ["B", 0.4772, 0.0362, 0.6865], ["B", 0.3555, 0.8941, 0.6601], ["O", 0.3412, 0.5003, 0.726], ["N", 0.8797, 0.8861, 0.9766], ["O", 0.8056, 0.8799, 0.4203], ["N", 0.157, 0.5614, 0.7014], ["O", 0.9588, 0.2565, 0.4584], ["O", 0.3226, 0.3385, 0.6454], ["O", 0.2914, 0.9763, 0.6443], ["O", 0.9062, 0.4979, 0.8292], ["B", 0.9561, 0.3209, 0.6676], ["N", 0.7482, 0.2687, 0.8008], ["O", 0.0882, 0.0942, 0.541], ["B", 0.7454, 0.2, 0.7705], ["B", 0.0386, 0.3213, 0.441], ["O", 0.5096, 0.5238, 0.796], ["Ba", 0.6213, 0.7825, 0.7047], ["B", 0.7035, 0.2163, 0.5103], ["B", 0.0658, 0.5664, 0.6731], ["B", 0.3085, 0.2718, 0.616], ["O", 0.9687, 0.8432, 0.7525], ["B", 0.06, 0.0261, 0.5672], ["O", 0.2843, 0.1587, 0.6205], ["O", 0.8294, 0.1041, 0.6115], ["B", 0.8666, 0.6347, 0.6994], ["O", 0.0901, 0.5444, 0.5282], ["O", 0.6497, 0.1683, 0.7517], ["B", 0.848, 0.4284, 0.8455], ["O", 0.4217, 0.115, 0.6658], ["B", 0.4376, 0.628, 0.5701], ["B", 0.4579, 0.4873, 0.7229], ["B", 0.1333, 0.4619, 0.547], ["O", 0.1605, 0.3093, 0.7544], ["O", 0.5929, 0.56, 0.4179], ["O", 0.973, 0.3697, 0.6966], ["B", 0.4383, 0.5418, 0.4825], ["B", 0.6473, 0.647, 0.9557], ["O", 0.5226, 0.577, 0.7355], ["B", 0.9498, 0.1702, 0.9403], ["B", 0.2297, 0.4013, 0.8262], ["O", 0.4676, 0.6292, 0.8478], ["O", 0.0164, 0.9241, 0.9283], ["O", 0.4371, 0.9228, 0.6849], ["O", 0.8927, 0.0733, 0.95], ["O", 0.7649, 0.0879, 0.7032], ["N", 0.3747, 0.3879, 0.4177], ["B", 0.2826, 0.2097, 0.4935], ["O", 0.9693, 0.5433, 0.9356], ["B", 0.996, 0.9585, 0.7523], ["N", 0.1865, 0.1401, 0.4843], ["Ba", 0.962, 0.3749, 0.7675], ["N", 0.3967, 0.3658, 0.9743], ["O", 0.8152, 0.2425, 0.5023], ["O", 0.9685, 0.622, 0.6793], ["B", 0.5072, 0.0073, 0.9031], ["O", 0.6284, 0.2435, 0.6932], ["O", 0.8526, 0.5521, 0.7303], ["O", 0.9386, 0.0146, 0.723], ["O", 0.9314, 0.5084, 0.6032], ["Ba", 0.4915, 0.2459, 0.8033], ["B", 0.8868, 0.8466, 0.4437], ["O", 0.8633, 0.7606, 0.8206], ["O", 0.461, 0.9826, 0.867], ["B", 0.076, 0.2715, 0.9026], ["O", 0.1149, 0.446, 0.5839], ["Ba", 0.3679, 0.3552, 0.9049], ["O", 0.2728, 0.8009, 0.4352], ["O", 0.2068, 0.3797, 0.5324], ["O", 0.1293, 0.63, 0.4093], ["B", 0.2647, 0.8825, 0.4996], ["O", 0.4493, 0.8977, 0.424], ["B", 0.9541, 0.4382, 0.9205], ["B", 0.1526, 0.0589, 0.5109], ["O", 0.031, 0.9642, 0.592], ["B", 0.778, 0.3334, 0.9005], ["B", 0.8791, 0.1903, 0.6225], ["O", 0.3172, 0.2164, 0.5288], ["O", 0.5708, 0.0489, 0.7059], ["O", 0.7058, 0.4151, 0.7153], ["O", 0.5912, 0.9192, 0.9115], ["B", 0.0477, 0.4924, 0.6087], ["B", 0.6019, 0.617, 0.4486], ["B", 0.3731, 0.4426, 0.6445], ["B", 0.1499, 0.1451, 0.4468], ["B", 0.2747, 0.5252, 0.6969], ["O", 0.8514, 0.7549, 0.7086], ["O", 0.4007, 0.7915, 0.8784], ["O", 0.1416, 0.1077, 0.9831], ["O", 0.6544, 0.2498, 0.541], ["B", 0.6761, 0.3359, 0.5653], ["O", 0.0803, 0.6091, 0.765], ["O", 0.3247, 0.6083, 0.8918], ["O", 0.3393, 0.5964, 0.4928], ["B", 0.3436, 0.6895, 0.5145], ["O", 0.7005, 0.5475, 0.9508], ["B", 0.3581, 0.8742, 0.444], ["B", 0.3856, 0.3589, 0.4543], ["N", 0.6196, 0.1217, 0.4179], ["O", 0.8507, 0.1644, 0.7559], ["B", 0.7643, 0.5117, 0.7094], ["N", 0.069, 0.0086, 0.7763], ["B", 0.4933, 0.5216, 0.8343], ["O", 0.3902, 0.6635, 0.6016], ["B", 0.6145, 0.3498, 0.7047], ["B", 0.5149, 0.4483, 0.5928], ["B", 0.5737, 0.8313, 0.933], ["Ba", 0.8953, 0.932, 0.6503], ["O", 0.5839, 0.361, 0.5867], ["O", 0.8608, 0.7756, 0.4729], ["O", 0.6658, 0.807, 0.818], ["O", 0.6365, 0.7424, 0.5805], ["B", 0.6526, 0.1412, 0.713], ["O", 0.2967, 0.3181, 0.8284], ["O", 0.0235, 0.4308, 0.434], ["B", 0.4468, 0.8748, 0.8557], ["O", 0.6406, 0.1556, 0.4855], ["O", 0.6603, 0.1849, 0.8547], ["B", 0.9343, 0.9595, 0.9493], ["Ba", 0.051, 0.6854, 0.8354], ["O", 0.315, 0.3201, 0.5832], ["O", 0.4413, 0.4283, 0.4785], ["O", 0.6139, 0.661, 0.9914], ["B", 0.1059, 0.9615, 0.8064], ["B", 0.6795, 0.7383, 0.5483], ["B", 0.2778, 0.3051, 0.5487], ["O", 0.1407, 0.9174, 0.8353], ["B", 0.7731, 0.7873, 0.803], ["O", 0.3465, 0.2055, 0.7538], ["O", 0.1305, 0.6364, 0.9082], ["B", 0.3968, 0.922, 0.9544], ["O", 0.5391, 0.7205, 0.7766], ["B", 0.8483, 0.2493, 0.4674], ["B", 0.2363, 0.5953, 0.9165], ["O", 0.5043, 0.3942, 0.708], ["O", 0.996, 0.8776, 0.4399], ["Ba", 0.0819, 0.667, 0.4757], ["O", 0.4872, 0.8409, 0.9603], ["O", 0.327, 0.528, 0.6644], ["O", 0.1375, 0.259, 0.432], ["N", 0.7858, 0.3462, 0.8618], ["B", 0.8555, 0.448, 0.5863], ["B", 0.5219, 0.6079, 0.7717], ["O", 0.4114, 0.0022, 0.929], ["O", 0.4928, 0.5278, 0.5659], ["O", 0.8459, 0.3952, 0.9219], ["O", 0.5304, 0.6102, 0.4773], ["O", 0.5029, 0.4259, 0.8515], ["O", 0.7581, 0.5898, 0.6819], ["O", 0.3402, 0.2576, 0.4658], ["O", 0.7635, 0.2378, 0.4416], ["B", 0.8512, 0.091, 0.7273], ["B", 0.6394, 0.1835, 0.8915], ["B", 0.1204, 0.5883, 0.7355], ["B", 0.6378, 0.7761, 0.617], ["B", 0.7528, 0.735, 0.4809], ["B", 0.8677, 0.7975, 0.7431], ["O", 0.4688, 0.8453, 0.8206], ["O", 0.6926, 0.6954, 0.4505], ["O", 0.9936, 0.1836, 0.9058], ["O", 0.7724, 0.8001, 0.7641], ["O", 0.5344, 0.7594, 0.635], ["B", 0.7325, 0.263, 0.8373], ["O", 0.5551, 0.121, 0.9055], ["B", 0.4225, 0.733, 0.628], ["O", 0.2618, 0.7717, 0.5109], ["B", 0.0532, 0.624, 0.9376], ["B", 0.5593, 0.7896, 0.8068], ["N", 0.7146, 0.7305, 0.5161], ["O", 0.0657, 0.6942, 0.9651]]}, "definitions": "The barrier for holes is the channel's valence edge less the insulator's, and that for electrons is the insulator's conduction edge less the channel's. By our own rule, the glass's valence edge passes over one filled level for every 20 anions, which in oxides usually puts it 0.2 to 0.7 eV under the highest, and with nitrogen can put it further. Its conduction edge passes over up to as many empty levels that are spread over fewer than ten atoms.", "run_times": ["r²SCAN and HSE06 on the channel's crystal in our DFT code (8 atoms): 91 s on 16 vCPUs (AMD EPYC).", "melt, quench and vibrations of the glass with PET-MAD, 6 runs (129 atoms): 4,871 to 5,123 s each on 4 vCPUs (AMD EPYC).", "r²SCAN relaxation of the glass in our DFT code, 6 runs (129 atoms): 512 to 1,041 s each on 16 vCPUs (AMD EPYC, Intel Xeon).", "levels of the glass in our DFT code, once with HSE06 and twice with dielectric-dependent PBE0, 6 runs (129 atoms): 366 to 731 s each on 16 vCPUs (AMD EPYC, Intel Xeon).", "melt and quench of the insulator on the channel with PET-MAD, 10 runs (280 atoms): 645 to 3,245 s each on 16 vCPUs (AMD EPYC, Intel Xeon).", "r²SCAN relaxation of the stack in our DFT code, 10 runs (280 atoms): 314 to 651 s each on 16 vCPUs (AMD EPYC, Intel Xeon)."]}